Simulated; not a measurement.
{"formula": "CaAs", "space_group": "P-62m", "property": "point defect", "of": {"defect": "As vacancy", "site": ["As", "4h", "1/3", "2/3", 0.2171]}, "method": {"name": "r²SCAN+rVV10 supercell at one k-point, searched from several starting structures in PBEsol, corrected for its size, and set against HSE06's band edges", "program": "VASP 6.6.1, with our DFT code for the band edges and the permittivity, and pydefect 0.10.1 for the correction", "known_error": "This sort of defect wasn't checked systematically, but donors' levels deeper than 0.1 eV were 0.4 eV from measured ones on average, and anion vacancies' 0.6 eV; formation energies were 0.5 eV off for Schottky and Frenkel pairs, nearly all in halides, and a like calculation of neutral oxygen vacancies was 0.8 eV off; those tests had no host whose gap r²SCAN closes."}, "caution": "The crystal's structure or ground state is in some doubt; see the notes after the results.", "values": {"host_band_gap_eV": 0.39, "stable_charges": [1, 0], "transition_levels": [{"charges": "+1/0", "above_valence_band_eV": 0.32, "below_conduction_band_eV": 0.07}], "formation_energy_with_fermi_level_at_valence_band_top_eV": {"+1": 0.3, "0": 0.62, "-1": 1.05}, "formation_energy_with_fermi_level_in_mid_gap_eV": 0.5, "growth_for_these_energies": {"favours_the_defect": "most", "chemical_potentials_from_elements_at_0_K_eV": {"As": -0.63}, "in_equilibrium_with": ["solid Ca₅As₄ (structure by analogy)"]}, "opposite_growth": {"chemical_potentials_from_elements_at_0_K_eV": {"As": -0.09}, "in_equilibrium_with": ["solid Ca₂As₃ from the Materials Project"], "adds_to_formation_energy_eV": 0.54}, "unpaired_electrons": {"+1": 0, "0": 1}}, "structure": {"cell": {"a": 7.831, "c": 5.884}, "sites": [["Ca", "3f", 0.3156, 0, 0], ["Ca", "3g", 0.6496, 0, 0.5], ["As", "2e", 0, 0, 0.2879], ["As", "4h", "1/3", "2/3", 0.2171]], "relaxed_in": "r²SCAN+rVV10", "starting_structure": "a measured one from the Crystallography Open Database"}, "ground_state": {"method": "r²SCAN+rVV10", "program": "our DFT code", "energy_above_hull_meV_per_atom": 0, "magnetic_order": "none"}, "notes_on_the_results": {"notes": ["Charges from +3 to −1 were calculated, in a supercell of 48 atoms whose images lie 9.8 Å apart. There, at one mean-value k-point, away from Γ, VASP relaxed twelve defect structures with PBEsol, and then, with r²SCAN+rVV10, the best at each charge that the defect held. A relaxation stops, often at its first step in the second functional, once it is predicted to gain under 4 meV more in the first or 8 meV in the second, and that gain is counted. One that runs out of steps may have up to 50 meV left. The size correction (after Kumagai and Oba) uses a static permittivity of 9.9 to 18.8 by axis. That permittivity may not be converged. Of two sites it is on the one that is lowest at a charge of +1, by 0.10 eV in PBEsol. Its other charges were started only there, and on another site its levels may differ.", "Aligned by the mean electrostatic potential, HSE06's valence-band top lies 0.15 eV below r²SCAN+rVV10's, and its conduction-band bottom 0.18 eV above r²SCAN+rVV10's, whose gap is 0.06 eV with the supercell's settings. Unless it is said below, a deep level stays put while those edges move, so its depth changes by that edge's shift.", "No negative state was found to be stable in the gap (though the crossing (0/−1) lies only 0.04 eV inside the conduction band).", "At a charge of +1, its nearest As (at first 2.56 Å away) moves about 0.05 Å outwards, and its 6 nearest Ca (at first 2.97 to 3.04 Å away) move by up to 0.2 Å outwards. At a charge of 0, with one unpaired electron and 80% of the atoms' spin on four As, its nearest As (at first 2.56 Å away) moves by under 0.05 Å on average, and its 6 nearest Ca (at first 2.97 to 3.04 Å away) move about 0.15 Å outwards.", "The remaining notes are on the crystal's structure and ground state.", "Learned potentials relaxed some other structures of this formula and put them higher, and DFT didn't calculate them, so one may still be lower.", "In r²SCAN+rVV10, a gap as narrow as this crystal's is often half the real one, or less."]}, "run_times": {"this_property": ["Our DFT code, r²SCAN single point, 2 runs (12 atoms): 14 s (36 k-points) and 25 s (441 k-points) on 4 vCPUs (AMD EPYC).", "Our DFT code, r²SCAN single point with band energies (12 atoms, 96 k-points, bands at 65 k-points): 18 s on 16 vCPUs (AMD EPYC).", "Our DFT code, r²SCAN single point with band energies, 2 runs (12 atoms, 96 k-points): 14 s (bands at 6 k-points) and 22 s (bands at 12 k-points) on 4 vCPUs (AMD EPYC).", "Our DFT code, HSE06 single point with band energies (12 atoms, 80 k-points, bands at 2 k-points): 1.9 min on 16 vCPUs (Intel Xeon).", "Our DFT code, r²SCAN single point with band energies (12 atoms, 80 k-points, bands at 4 k-points): 22 s on 4 vCPUs (Intel Xeon).", "Our DFT code, r²SCAN DFPT Γ-point phonons, permittivity and Born charges with their ground state (12 atoms, 96 k-points, 1,400-point k-mesh for the density and further k-points of its own for the field's response): 6.0 min on 16 vCPUs (Intel Xeon).", "pydefect, finite-size charge corrections, 11 runs: 1 to 3 s each on 4 vCPUs (AMD EPYC), summing to 23 s.", "Its runs, timed or not, include those on the perfect crystal, and any on an element, but not those behind its hull of competing phases."]}}